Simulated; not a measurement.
{"formula": "Ca2Ag3Ga2", "space_group": "C2/m", "property": "relaxed structure and formation energy", "method": {"name": "r²SCAN", "program": "dft", "known_error": "On alloys and other crystals with few anions or none in our tests, it missed measured formation enthalpies by 0.05 eV per atom and volumes by 1.5% on average. Its competing phases and elements may have used any of our builds. Put on one zero, their energies agreed within 0.13 meV per atom in nine of ten, but about one magnetic run in fifty ended in another state."}, "notes": ["A learned potential took the relaxation's first steps, and DFT finished it. No distortion of lower symmetry was looked for, except any that an order of spins or orbitals brings, so the crystal may be unstable against one.", "The hull is built from a list of measured and predicted phases of these elements, in the same method. Most of those were relaxed by a learned potential and then loosely by DFT, which in a few left the potential's cell as it was.", "In our tests the cohesive energies of 22 transition metals missed by 0.4 eV per atom on average, and a compound carries its elements' errors in proportion.", "The states at the Fermi level are averaged over about 0.1 eV.", "A label such as Ag1 counts that element's sites, in the structure's order.", "The formation energy is relative to fcc Ca, fcc Ag and α-Ga.", "Our list of phases has no other structure of this formula, so none was compared."], "structure": {"cell": {"a": 10.681, "b": 4.276, "c": 7.151, "beta": 113.72}, "sites": [["Ca", "4i", 0.363, 0, 0.2324], ["Ag", "2a", 0, 0, 0], ["Ag", "4i", 0.123, 0, 0.4328], ["Ga", "4i", 0.3507, 0, 0.7797]], "relaxed_in": "r²SCAN", "before_relaxation": {"source": "a calculated one from the Alexandria database", "space_group": "C2/m", "cell": {"a": 10.741, "b": 4.294, "c": 7.254, "beta": 113.57}, "sites": [["Ca", "4i", 0.3635, 0, 0.2314], ["Ag", "2a", 0, 0, 0], ["Ag", "4i", 0.1215, 0, 0.4337], ["Ga", "4i", 0.3494, 0, 0.7822]]}}, "values": {"formation_energy_eV_per_atom": -0.332, "energy_above_hull_meV_per_atom": 66, "cohesive_energy_eV_per_atom": 2.97, "band_gap_eV": 0.0, "states_at_fermi_level_per_eV_per_atom": 0.41, "unenhanced_sommerfeld_coefficient_mJ_per_K2_per_mol_of_atoms": 0.97, "density_g_per_cm3": 6.03, "volume_Å3_per_atom": 21.36, "magnetic_order": "none", "dimensions_of_bonding": 3, "is_polar": false, "nearest_neighbours_Å": {"Ag–Ga": 2.69, "Ca–Ga": 3.09}, "neighbours": {"Ca": "4 Ga (1 at 3.09, 2 at 3.10 and 1 at 3.19 Å), 8 Ag at 3.17 to 3.55 Å and 3 Ca (1 at 3.77 and 2 at 3.87 Å)", "Ag1": "4 Ga at 2.75 Å, 2 Ag at 2.83 Å and 6 Ca (4 at 3.38 and 2 at 3.55 Å)", "Ag2": "3 Ga (1 at 2.69 and 2 at 2.70 Å), 4 Ag (1 at 2.83, 1 at 3.14 and 2 at 3.28 Å) and 5 Ca (2 at 3.17, 2 at 3.34 and 1 at 3.40 Å) [distorted cuboctahedron]", "Ga": "5 Ag (1 at 2.69, 2 at 2.70 and 2 at 2.75 Å) and 4 Ca (1 at 3.09, 2 at 3.10 and 1 at 3.19 Å)"}, "shortest_distances_of_other_pairs_Å": {"Ga–Ga": 3.47}, "lowest_mixture_of_other_formulas": [{"formula": "Ca2Ag7", "space_group": "Cmcm", "share_of_atoms": 0.429, "formation_energy_eV_per_atom": -0.218, "structure_is_from": "the Materials Project"}, {"formula": "CaGa2", "space_group": "P6_3/mmc", "share_of_atoms": 0.286, "formation_energy_eV_per_atom": -0.601, "structure_is_from": "the Materials Project"}, {"formula": "CaAgGa", "space_group": "Imm2", "share_of_atoms": 0.286, "formation_energy_eV_per_atom": -0.464, "structure_is_by_analogy": true}], "energy_above_that_mixture_meV_per_atom": 66}, "notes_on_the_results": {"notes": ["No lower state came from starting with parallel or opposed spins."]}, "run_times": {"relaxation_and_ground_state": ["The learned potential PET-MAD, first guess at the structure, which DFT may not use (7 atoms): 12 s on 4 vCPUs (AMD EPYC).", "r²SCAN single point, 9 runs (7 atoms): from 16 s (240 k-points, light settings) to 47 s (240 k-points, spin-polarised, light settings) on 4 vCPUs (Intel Xeon), summing to 3.8 min.", "r²SCAN single point, 4 runs (14 atoms, spin-polarised, light settings): from 10 s (120 k-points) to 14 s (128 k-points) on 16 vCPUs (AMD EPYC), summing to 50 s.", "r²SCAN relaxation (7 atoms, 288 k-points, 7 steps): 25 s on 16 vCPUs (Intel Xeon).", "r²SCAN single point with band energies (7 atoms, 300 k-points, bands at 424 k-points): 7 s on 16 vCPUs (AMD EPYC).", "Together these used 38 vCPU-minutes."]}}